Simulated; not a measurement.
{"material": "Cmcm FeAl₆(001) on Pnma ZrPtGe(100)", "family": "joints between two conductors", "design": {"substrate": "ZrPtGe", "film": "FeAl6", "fit": 1}, "method": "One abrupt interface between two stoichiometric slabs in vacuum, at 0 K, with the film strained to the substrate. Indices are on the axes of each space group's standard setting. Each crystal was relaxed beforehand in r²SCAN+rVV10 in VASP. The learned potential PET-MAD ranked its faces and endings, and with D3 chose the arrangement, and but for magnetic metals and some other magnets set the film's thinning and inner displacements and each slab's far face, which DFT holds as they are. r²SCAN+rVV10 in our DFT code (PAW, 480 eV, dipole correction) relaxed up to 6 Å on each side of the interface, and the same atoms of each slab alone, for up to three pairs of endings. The values are those of the pair with the highest work of separation less the cost of its two cuts, which is the potential's less what the bare slabs gain in DFT.", "check_against_measurements": {"summary": "The works were compared with published values for 30 pairs. The 6 pairs of solid elements, whose values rest on estimated surface energies, were 0.27 J/m² off (root mean square), but the 24 of a metal on a carbide, nitride or boride, mostly measured as liquid drops and then raised by 28% (the median by which the solid metals' calculated surface energies exceed their liquids' measured surface tensions), were 1.3 J/m² too high on average, and their differences hardly beat predicting none (1.15 against 1.26 J/m²). The work functions of 41 faces, nearly all of elements, were 0.31 eV off, and 0.11 eV too low on average. Works between other compounds, and the distance, are unchecked. About a fifth of the library was added after this comparison: most of its magnets, ordered alloys and semimetals, every crystal of over 24 atoms, and those with Pr, Nd or a noble gas.", "properties": {"work of separation": {"bar": "missed, with an error in a change of 1.18 J/m², against a bar of 0.45 and 1.44 for predicting no change", "least_change_taken_as_resolved": "1.45 J/m²"}, "contact potential": {"bar": "missed, with an error in a change of 0.41 eV, against a bar of 0.30 and 0.82 for predicting no change", "least_change_taken_as_resolved": "0.45 eV"}}}, "warnings": ["Nothing tests how far the two crystals would react in time, or whether this interface could be grown. Other faces, endings or oxygen contents can give very different values."], "caution": "Some of these results are doubtful; see the notes after them.", "substrate": {"formula": "ZrPtGe", "space_group": "Pnma", "lattice_lengths_A": [6.677, 3.977, 7.685], "face": "(100)", "cells_in_the_ending": 1, "outer_planes_before_relaxing": "Zr, Zr at 0.4 Å, Pt at 1.1 Å, Ge₂ at 1.9 Å", "on_the_relaxed_bare_face": "each element's outermost atom lies at a depth of 0.0 Å for Zr, 0.9 Å for Pt and 1.4 Å for Ge", "bare_work_function_eV": 3.66}, "film": {"formula": "FeAl6", "space_group": "Cmcm", "lattice_lengths_A": [7.368, 6.39, 8.665], "face": "(001)", "cells_in_the_ending": 1, "outer_planes_before_relaxing": "Al, FeAl₂ at 1.3 Å, Al at 2.6 Å", "on_the_relaxed_bare_face": "each element's outermost atom lies at a depth of 0.0 Å for Al and 1.5 Å for Fe", "note": "The lattice lengths are the unstrained crystal's, and the bare levels the strained film's.", "bare_work_function_eV": 4.38}, "fit": "7 cells of FeAl₆(001) on 5 of ZrPtGe(100), with [310] along [02-1], in 152.8 Å² and 267 atoms; the film is strained by −3.1% and −4.2% in the plane and +3.1% along its normal", "values": {"work_of_separation_J_per_m2": 3.7, "shortest_distance_across_A": 2.46, "contact_potential_eV": 0.72}, "standard_errors": {}, "definitions": {"work_of_separation_J_per_m2": "The energy to part the interface into two relaxed slabs, with the film still strained.", "shortest_distance_across_A": "The shortest distance between an atom of the substrate and one of the film.", "contact_potential_eV": "The film's work function less the substrate's, on the bare faces that join."}, "search": ["the learned potential PET-MAD, with D3's dispersion, relaxed 126 placings of 9 pairs of endings, and has a work of separation of 4.16 J/m² for this one", "ZrPtGe ends, before relaxing and in one cell of its face, in Zr, Zr at 0.4 Å, Pt at 1.1 Å, Ge₂ at 1.9 Å", "FeAl₆ ends, before relaxing and in one cell of its face, in Al, FeAl₂ at 1.3 Å, Al at 2.6 Å"], "other_endings": ["in the same DFT with FeAl₆ ending in Al, Al₂ at 0.9 Å, Al at 1.7 Å, which ranks 0.28 J/m² behind: contact potential +0.50 eV and work of separation 3.54 J/m², with a bare work function of 4.16 eV for FeAl₆ and Al–Pt nearest across (its joined cell's furthest atom, of Al, moved 1.98 Å; less sure, for a rearranged joined cell and a rearranged bare slab)", "in the same DFT with FeAl₆ ending in Al₂, Al at 0.9 Å, FeAl₂ at 2.2 Å, which ranks 0.55 J/m² behind: contact potential +0.88 eV and work of separation 3.15 J/m², with a bare work function of 4.54 eV for FeAl₆ and Al–Pt nearest across (its joined cell's furthest atom, of Al, moved 1.33 Å; less sure, for a rearranged joined cell and the start of a reaction or of mixing)"], "bonding": "shortest distance across 2.46 Å (Al–Ge, the film's atom first); contacts within 1.17 times their covalent radii and 0.7 Å of both atoms' shortest: Al–Ge 2.6 per nm² at 2.46–2.78 Å, Al–Pt 7.9 per nm² at 2.54–2.89 Å, Fe–Zr 6.5 per nm² at 2.54–3.45 Å, Al–Zr 33.4 per nm² at 2.77–3.31 Å", "structure": {"cell_A": [[-7.955, 7.685, 0.0], [-11.932, -7.685, 0.0], [0.0, 0.0, 40.32]], "symbols": "Pt Ge Ge Pt Zr Zr Pt Ge Ge Pt Zr Zr Pt Ge Ge Pt Zr Zr Pt Ge Ge Pt Zr Zr Pt Ge Ge Pt Zr Zr Pt Ge Ge Pt Zr Zr Pt Ge Ge Pt Zr Zr Pt Ge Ge Pt Zr Zr Pt Ge Ge Pt Zr Zr Pt Ge Ge Pt Zr Zr Pt Ge Ge Pt Zr Zr Pt Ge Ge Pt Zr Zr Pt Ge Ge Pt Zr Zr Pt Ge Ge Pt Zr Zr Pt Ge Ge Pt Zr Zr Pt Ge Ge Pt Zr Zr Pt Ge Ge Pt Zr Zr Pt Ge Ge Pt Zr Zr Pt Ge Ge Pt Zr Zr Pt Ge Ge Pt Zr Zr Al Al Al Fe Al Al Al Al Al Al Fe Al Al Al Al Al Al Fe Al Al Al Al Al Al Fe Al Al Al Al Al Al Fe Al Al Al Al Al Al Fe Al Al Al Al Al Al Fe Al Al Al Al Al Al Fe Al Al Al Al Al Al Fe Al Al Al Al Al Al Fe Al Al Al Al Al Al Fe Al Al Al Al Al Al Fe Al Al Al Al Al Al Fe Al Al Al Al Al Al Fe Al Al Al Al Al Al Fe Al Al Al Al Al Al Fe Al Al Al Al Al Al Fe Al Al Al Al Al Al Fe Al Al Al Al Al Al Fe Al Al Al Al Al Al Fe Al Al Al Al Al Al Fe Al Al Al", "substrate_atoms": 120, "positions_from_the_learned_potential_A": [[-6.96, -3.4, 7.34], [-12.92, 2.73, 7.21], [-6.96, -0.81, 7.51], [-12.93, 0.49, 8.42], [-4.97, -2.36, 8.98], [-14.92, 2.36, 9.32], [-6.96, -0.52, 10.23], [-12.93, 0.92, 10.9], [-6.96, -2.95, 10.95], [-12.93, 3.33, 11.59], [-4.97, -1.4, 12.39], [-14.92, 1.4, 12.75], [-6.96, -3.35, 13.53], [-12.93, 2.92, 14.19], [-6.95, -0.92, 14.25], [-12.94, 0.5, 14.92], [-4.97, -2.43, 15.69], [-14.93, 2.41, 16.07], [-6.94, -0.45, 16.82], [-12.97, 0.9, 17.5], [-6.93, -2.9, 17.53], [-12.98, 3.3, 18.41], [-4.92, -1.35, 19.01], [-14.95, 1.27, 19.45], [-10.94, 4.28, 7.34], [-8.95, 2.73, 7.21], [-2.98, -0.81, 7.51], [-8.95, 0.49, 8.42], [-8.95, 5.32, 8.98], [-10.94, 2.36, 9.32], [-2.98, -0.52, 10.23], [-8.95, 0.92, 10.9], [-10.94, 4.74, 10.95], [-8.95, 3.33, 11.59], [-8.95, 6.28, 12.39], [-10.94, 1.4, 12.75], [-10.94, 4.34, 13.53], [-8.95, 2.93, 14.19], [-2.97, -0.93, 14.27], [-8.95, 0.51, 14.9], [-8.93, 5.25, 15.74], [-10.96, 2.43, 16.06], [-2.95, -0.46, 16.85], [-8.96, 0.97, 17.46], [-10.98, 4.79, 17.55], [-9.03, 3.35, 18.32], [-8.95, 6.19, 19.22], [-11.01, 1.27, 19.4], [-6.96, 4.28, 7.34], [-4.97, 2.73, 7.21], [-18.89, -0.81, 7.51], [-4.97, 0.49, 8.42], [-16.9, -2.36, 8.98], [-6.96, 2.36, 9.32], [-18.89, -0.52, 10.23], [-4.97, 0.92, 10.9], [-6.96, 4.74, 10.95], [-4.97, 3.33, 11.59], [-16.9, -1.4, 12.39], [-6.96, 1.4, 12.75], [-6.96, 4.34, 13.53], [-4.97, 2.93, 14.2], [-18.88, -0.93, 14.29], [-4.96, 0.5, 14.92], [-16.91, -2.45, 15.76], [-6.96, 2.44, 16.06], [-18.88, -0.54, 16.9], [-4.94, 0.99, 17.49], [-6.99, 4.73, 17.69], [-4.98, 3.39, 18.38], [-16.91, -1.34, 19.19], [-6.91, 1.4, 19.37], [-14.92, -3.4, 7.34], [-12.92, -4.95, 7.21], [-14.92, -0.81, 7.51], [-1.0, 0.49, 8.42], [-12.92, -2.36, 8.98], [-2.98, 2.36, 9.32], [-14.91, -0.52, 10.23], [-0.99, 0.92, 10.9], [-14.92, -2.95, 10.95], [-12.93, -4.35, 11.59], [-12.93, -1.4, 12.39], [-2.98, 1.4, 12.75], [-14.92, -3.35, 13.53], [-12.92, -4.77, 14.19], [-14.93, -0.93, 14.27], [-0.98, 0.49, 14.95], [-12.97, -2.44, 15.7], [-2.95, 2.43, 16.07], [-14.94, -0.55, 16.88], [-0.95, 0.89, 17.57], [-14.89, -2.99, 17.67], [-12.83, -4.34, 18.32], [-12.96, -1.44, 19.05], [-2.96, 1.34, 19.47], [-10.94, -3.4, 7.34], [-8.95, -4.95, 7.21], [-10.94, -0.81, 7.51], [-16.91, 0.49, 8.42], [-8.95, -2.36, 8.98], [-10.94, -5.32, 9.32], [-10.94, -0.52, 10.23], [-16.9, 0.92, 10.9], [-10.94, -2.95, 10.95], [-8.95, -4.35, 11.59], [-8.95, -1.4, 12.39], [-10.94, -6.28, 12.75], [-10.94, -3.35, 13.53], [-8.95, -4.77, 14.19], [-10.94, -0.93, 14.25], [-16.9, 0.49, 14.95], [-8.92, -2.43, 15.67], [-10.93, -5.29, 16.07], [-10.95, -0.47, 16.81], [-16.91, 0.94, 17.52], [-10.91, -2.9, 17.44], [-8.89, -4.32, 18.43], [-8.94, -1.37, 18.95], [-10.89, -6.41, 19.52], [-12.04, 4.32, 33.11], [-7.71, 2.61, 32.9], [-9.66, 4.24, 32.21], [-8.79, 6.01, 30.67], [-9.53, 1.71, 30.94], [-11.83, 2.95, 30.62], [-9.72, 4.23, 29.5], [-8.18, 2.34, 28.5], [-12.14, 4.64, 28.52], [-10.58, 2.76, 27.58], [-11.51, 1.0, 26.28], [-10.75, 5.29, 26.28], [-8.46, 4.07, 26.28], [-10.49, 2.66, 24.79], [-12.69, 4.53, 24.19], [-8.12, 3.4, 23.35], [-10.78, 4.26, 22.63], [-8.9, 5.45, 21.95], [-10.87, 1.59, 22.21], [-12.99, 2.7, 21.14], [-11.16, 4.18, 20.01], [-7.49, 5.42, 33.11], [-15.09, -3.97, 32.9], [-17.05, -2.35, 32.21], [-16.18, -0.58, 30.67], [-4.98, 2.81, 30.94], [-7.28, 4.05, 30.62], [-17.11, -2.36, 29.5], [-3.63, 3.44, 28.5], [-7.6, 5.74, 28.52], [-6.04, 3.85, 27.58], [-6.96, 2.1, 26.28], [-18.13, -1.3, 26.28], [-15.85, -2.52, 26.28], [-5.93, 3.94, 24.9], [-7.39, 5.86, 23.87], [-15.31, -3.71, 23.73], [-16.91, -2.04, 22.3], [-16.92, 0.28, 21.38], [-5.2, 2.98, 22.19], [-8.94, 3.07, 20.84], [-6.68, 4.21, 20.37], [-5.79, 1.03, 33.11], [-1.46, -0.68, 32.9], [-3.41, 0.94, 32.21], [-14.47, -4.97, 30.67], [-3.28, -1.58, 30.94], [-5.58, -0.34, 30.62], [-3.47, 0.94, 29.5], [-1.93, -0.95, 28.5], [-5.89, 1.35, 28.52], [-4.33, -0.54, 27.58], [-5.26, -2.29, 26.28], [-4.5, 1.99, 26.28], [-2.21, 0.78, 26.28], [-4.37, -0.61, 24.92], [-6.08, 1.38, 24.15], [-1.9, -1.21, 24.02], [-3.17, 1.31, 23.89], [-2.93, 2.28, 21.87], [-3.05, -1.23, 21.18], [-6.86, -1.01, 20.93], [-4.89, 0.51, 21.56], [-14.88, -1.17, 33.11], [-10.55, -2.87, 32.9], [-12.5, -1.25, 32.21], [-11.63, 0.52, 30.67], [-12.37, -3.78, 30.94], [-14.67, -2.54, 30.62], [-12.56, -1.26, 29.5], [-11.02, -3.15, 28.5], [-14.98, -0.85, 28.52], [-13.42, -2.73, 27.58], [-14.35, -4.48, 26.28], [-13.59, -0.2, 26.28], [-11.3, -1.42, 26.28], [-13.4, -2.64, 25.07], [-14.69, -0.76, 23.83], [-11.03, -2.87, 24.2], [-12.93, -2.29, 22.35], [-12.9, 0.25, 21.95], [-12.91, -4.61, 20.82], [-15.37, -3.57, 20.37], [-14.85, -0.97, 21.07], [-13.17, -5.56, 33.11], [-16.8, 0.42, 32.9], [-10.8, -5.64, 32.21], [-9.93, -3.87, 30.67], [-18.62, -0.49, 30.94], [-1.03, 0.76, 30.62], [-10.86, -5.65, 29.5], [-17.27, 0.15, 28.5], [-13.28, -5.24, 28.52], [-11.72, -7.12, 27.58], [-8.67, 6.49, 26.28], [-11.88, -4.59, 26.28], [-9.6, -5.81, 26.28], [-11.82, -7.03, 24.87], [-12.88, -4.9, 23.47], [-17.2, 0.12, 24.01], [-10.77, -6.17, 22.44], [-10.95, -3.84, 22.12], [-7.04, 6.74, 21.22], [-1.22, 0.47, 21.73], [-10.84, -3.44, 19.84], [-10.33, -0.07, 33.11], [-6.0, -1.78, 32.9], [-7.95, -0.15, 32.21], [-7.08, 1.62, 30.67], [-7.82, -2.68, 30.94], [-10.12, -1.44, 30.62], [-8.02, -0.16, 29.5], [-6.47, -2.05, 28.5], [-10.44, 0.25, 28.52], [-8.88, -1.63, 27.58], [-9.8, -3.39, 26.28], [-9.04, 0.89, 26.28], [-6.76, -0.32, 26.28], [-8.8, -1.65, 24.86], [-11.25, -0.24, 23.96], [-6.5, -1.17, 23.48], [-8.61, 0.76, 23.66], [-7.1, 1.62, 21.97], [-9.02, -2.33, 22.07], [-11.05, -1.06, 21.11], [-8.92, 0.4, 21.09], [-8.63, -4.46, 33.11], [-12.25, 1.52, 32.9], [-14.2, 3.14, 32.21], [-5.38, -2.77, 30.67], [-14.07, 0.61, 30.94], [-16.37, 1.86, 30.62], [-14.27, 3.13, 29.5], [-12.72, 1.25, 28.5], [-8.73, -4.14, 28.52], [-15.13, 1.66, 27.58], [-16.05, -0.09, 26.28], [-7.34, -3.5, 26.28], [-13.01, 2.97, 26.28], [-15.21, 1.77, 25.0], [-9.17, -4.46, 23.91], [-12.89, 1.71, 23.95], [-6.86, -3.74, 22.76], [-5.08, -2.46, 21.82], [-15.06, 1.37, 22.33], [-8.94, -4.88, 21.01], [-6.85, -3.44, 20.05]], "relaxed_positions_A": [[-6.96, -3.4, 7.34], [-12.92, 2.73, 7.21], [-6.96, -0.81, 7.51], [-12.93, 0.49, 8.42], [-4.97, -2.36, 8.98], [-14.92, 2.36, 9.32], [-6.96, -0.52, 10.23], [-12.93, 0.92, 10.9], [-6.96, -2.95, 10.95], [-12.93, 3.33, 11.59], [-4.97, -1.4, 12.39], [-14.92, 1.4, 12.75], [-6.96, -3.35, 13.53], [-12.93, 2.91, 14.19], [-6.96, -0.92, 14.25], [-12.94, 0.48, 14.92], [-4.97, -2.44, 15.69], [-14.92, 2.4, 16.06], [-6.96, -0.45, 16.84], [-12.97, 0.91, 17.54], [-6.94, -2.9, 17.53], [-12.97, 3.31, 18.39], [-4.92, -1.34, 18.98], [-14.98, 1.29, 19.45], [-10.94, 4.28, 7.34], [-8.95, 2.73, 7.21], [-2.98, -0.81, 7.51], [-8.95, 0.49, 8.42], [-8.95, 5.32, 8.98], [-10.94, 2.36, 9.32], [-2.98, -0.52, 10.23], [-8.95, 0.92, 10.9], [-10.94, 4.74, 10.95], [-8.95, 3.33, 11.59], [-8.95, 6.28, 12.39], [-10.94, 1.4, 12.75], [-10.94, 4.34, 13.53], [-8.96, 2.92, 14.2], [-2.97, -0.93, 14.26], [-8.95, 0.5, 14.92], [-8.94, 5.24, 15.74], [-10.97, 2.42, 16.07], [-2.95, -0.45, 16.86], [-8.96, 0.97, 17.52], [-10.97, 4.8, 17.55], [-9.02, 3.36, 18.33], [-8.95, 6.16, 19.22], [-11.01, 1.27, 19.41], [-6.96, 4.28, 7.34], [-4.97, 2.73, 7.21], [-18.89, -0.81, 7.51], [-4.97, 0.49, 8.42], [-16.9, -2.36, 8.98], [-6.96, 2.36, 9.32], [-18.89, -0.52, 10.23], [-4.97, 0.92, 10.9], [-6.96, 4.74, 10.95], [-4.97, 3.33, 11.59], [-16.9, -1.4, 12.39], [-6.96, 1.4, 12.75], [-6.96, 4.34, 13.53], [-4.97, 2.92, 14.21], [-18.89, -0.94, 14.28], [-4.97, 0.49, 14.92], [-16.92, -2.45, 15.76], [-6.96, 2.43, 16.07], [-18.89, -0.52, 16.91], [-4.93, 1.0, 17.5], [-6.98, 4.73, 17.68], [-4.97, 3.4, 18.39], [-16.93, -1.35, 19.16], [-6.88, 1.41, 19.4], [-14.92, -3.4, 7.34], [-12.92, -4.95, 7.21], [-14.92, -0.81, 7.51], [-1.0, 0.49, 8.42], [-12.92, -2.36, 8.98], [-2.98, 2.36, 9.32], [-14.91, -0.52, 10.23], [-0.99, 0.92, 10.9], [-14.92, -2.95, 10.95], [-12.93, -4.35, 11.59], [-12.93, -1.4, 12.39], [-2.98, 1.4, 12.75], [-14.92, -3.35, 13.53], [-12.92, -4.79, 14.19], [-14.93, -0.93, 14.26], [-0.98, 0.48, 14.95], [-12.97, -2.44, 15.68], [-2.95, 2.42, 16.07], [-14.93, -0.53, 16.87], [-0.96, 0.88, 17.62], [-14.9, -2.97, 17.64], [-12.86, -4.35, 18.31], [-12.95, -1.45, 19.04], [-2.99, 1.39, 19.49], [-10.94, -3.4, 7.34], [-8.95, -4.95, 7.21], [-10.94, -0.81, 7.51], [-16.91, 0.49, 8.42], [-8.95, -2.36, 8.98], [-10.94, -5.32, 9.32], [-10.94, -0.52, 10.23], [-16.9, 0.92, 10.9], [-10.94, -2.95, 10.95], [-8.95, -4.35, 11.59], [-8.95, -1.4, 12.39], [-10.94, -6.28, 12.75], [-10.94, -3.35, 13.53], [-8.95, -4.79, 14.2], [-10.94, -0.93, 14.25], [-16.91, 0.47, 14.94], [-8.91, -2.44, 15.68], [-10.94, -5.3, 16.08], [-10.95, -0.47, 16.84], [-16.92, 0.95, 17.53], [-10.93, -2.88, 17.43], [-8.92, -4.32, 18.4], [-8.94, -1.4, 18.95], [-10.88, -6.38, 19.55], [-12.04, 4.34, 33.17], [-7.71, 2.63, 32.97], [-9.66, 4.26, 32.28], [-8.79, 6.03, 30.74], [-9.53, 1.73, 31.01], [-11.83, 2.97, 30.69], [-9.72, 4.25, 29.57], [-8.18, 2.36, 28.57], [-12.14, 4.66, 28.59], [-10.58, 2.77, 27.65], [-11.51, 1.02, 26.35], [-10.75, 5.3, 26.34], [-8.46, 4.09, 26.35], [-10.48, 2.69, 24.84], [-12.66, 4.53, 24.24], [-8.13, 3.45, 23.33], [-10.77, 4.26, 22.65], [-8.9, 5.5, 21.98], [-10.86, 1.6, 22.24], [-12.99, 2.7, 21.16], [-11.2, 4.21, 20.01], [-7.49, 5.44, 33.17], [-15.09, -3.96, 32.97], [-17.05, -2.33, 32.28], [-16.18, -0.56, 30.74], [-4.98, 2.83, 31.01], [-7.28, 4.07, 30.69], [-17.11, -2.34, 29.57], [-3.63, 3.46, 28.57], [-7.6, 5.76, 28.59], [-6.04, 3.87, 27.65], [-6.96, 2.12, 26.35], [-18.14, -1.28, 26.34], [-15.85, -2.5, 26.35], [-5.96, 3.95, 24.96], [-7.38, 5.89, 23.93], [-15.34, -3.73, 23.8], [-16.89, -2.03, 22.32], [-16.91, 0.3, 21.45], [-5.17, 2.98, 22.18], [-8.95, 3.1, 20.85], [-6.67, 4.22, 20.39], [-5.79, 1.05, 33.17], [-1.46, -0.66, 32.97], [-3.41, 0.96, 32.28], [-14.47, -4.95, 30.74], [-3.28, -1.57, 31.01], [-5.58, -0.32, 30.69], [-3.47, 0.95, 29.57], [-1.93, -0.93, 28.57], [-5.89, 1.37, 28.59], [-4.33, -0.52, 27.65], [-5.26, -2.27, 26.35], [-4.5, 2.01, 26.34], [-2.21, 0.79, 26.35], [-4.37, -0.58, 24.98], [-6.06, 1.41, 24.18], [-1.91, -1.22, 24.07], [-3.17, 1.31, 23.92], [-2.92, 2.25, 21.88], [-3.06, -1.23, 21.2], [-6.84, -1.01, 20.96], [-4.88, 0.49, 21.63], [-14.88, -1.15, 33.17], [-10.55, -2.86, 32.97], [-12.5, -1.23, 32.28], [-11.63, 0.54, 30.74], [-12.37, -3.76, 31.01], [-14.67, -2.52, 30.69], [-12.56, -1.24, 29.57], [-11.02, -3.13, 28.57], [-14.99, -0.83, 28.59], [-13.42, -2.72, 27.65], [-14.35, -4.47, 26.35], [-13.59, -0.19, 26.34], [-11.31, -1.4, 26.35], [-13.4, -2.61, 25.12], [-14.76, -0.79, 23.87], [-11.02, -2.82, 24.24], [-12.96, -2.28, 22.41], [-12.91, 0.25, 22.0], [-12.9, -4.62, 20.84], [-15.36, -3.55, 20.38], [-14.83, -0.95, 21.06], [-13.17, -5.54, 33.17], [-16.8, 0.44, 32.97], [-10.8, -5.62, 32.28], [-9.93, -3.85, 30.74], [-18.62, -0.47, 31.01], [-1.03, 0.78, 30.69], [-10.86, -5.63, 29.57], [-17.27, 0.16, 28.57], [-13.28, -5.22, 28.59], [-11.72, -7.11, 27.65], [-8.67, 6.51, 26.35], [-11.89, -4.58, 26.34], [-9.6, -5.79, 26.35], [-11.83, -7.01, 24.91], [-12.89, -4.87, 23.49], [-17.23, 0.16, 24.07], [-10.78, -6.14, 22.47], [-10.97, -3.78, 22.13], [-7.02, 6.75, 21.25], [-1.22, 0.46, 21.8], [-10.86, -3.44, 19.83], [-10.33, -0.05, 33.17], [-6.0, -1.76, 32.97], [-7.96, -0.14, 32.28], [-7.09, 1.63, 30.74], [-7.82, -2.66, 31.01], [-10.13, -1.42, 30.69], [-8.02, -0.14, 29.57], [-6.47, -2.03, 28.57], [-10.44, 0.27, 28.59], [-8.88, -1.62, 27.65], [-9.8, -3.37, 26.35], [-9.04, 0.91, 26.34], [-6.76, -0.3, 26.35], [-8.79, -1.63, 24.92], [-11.15, -0.19, 24.07], [-6.48, -1.19, 23.55], [-8.58, 0.79, 23.7], [-7.1, 1.66, 21.97], [-9.01, -2.3, 22.14], [-11.07, -1.06, 21.16], [-8.91, 0.39, 21.11], [-8.63, -4.44, 33.17], [-12.25, 1.53, 32.97], [-14.21, 3.16, 32.28], [-5.38, -2.76, 30.74], [-14.07, 0.63, 31.01], [-16.38, 1.87, 30.69], [-14.27, 3.15, 29.57], [-12.72, 1.26, 28.57], [-8.74, -4.12, 28.59], [-15.13, 1.68, 27.65], [-16.05, -0.08, 26.35], [-7.34, -3.48, 26.34], [-13.01, 2.99, 26.35], [-15.21, 1.79, 25.05], [-9.18, -4.45, 23.94], [-12.86, 1.67, 24.04], [-6.86, -3.72, 22.75], [-5.06, -2.46, 21.9], [-15.05, 1.37, 22.35], [-8.94, -4.85, 21.03], [-6.81, -3.42, 20.04]], "largest_force_eV_per_A": 0.021}, "notes_on_the_results": {"warnings": ["The joined cell has rearranged, moving an atom of Al in FeAl₆ by 2.2 Å, and another search could end elsewhere."]}, "run_times": ["structure search with the learned potential PET-MAD and D3 (267 atoms): 1,542 s on 16 vCPUs (AMD EPYC).", "r²SCAN+rVV10 relaxation of a slab in our DFT code, 7 runs (120 to 267 atoms): 190 to 1,675 s each on 16 vCPUs (AMD EPYC, Intel Xeon).", "r²SCAN+rVV10 single point of a slab in our DFT code, 3 runs (267 atoms): 231 to 289 s each on 60 vCPUs (AMD EPYC).", "r²SCAN+rVV10 single point of a slab in our DFT code, 4 runs (120 to 147 atoms): 99 to 204 s each on 16 vCPUs (Intel Xeon)."]}